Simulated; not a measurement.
{"formula": "AuSn", "space_group": "P2_1/m", "property": "Mössbauer parameters", "of": {"nucleus": "197Au"}, "method": {"name": "r²SCAN", "program": "dft", "known_error": "Those of linear gold(I) were 11 to 38% too small, and those of square-planar gold(III) up to 1.9 mm/s off, most of all where the measured one is near zero."}, "notes": ["Spin–orbit coupling is left out, which can move the gradients at and beside Au and Sn. In our tests it moved some heavy elements' by next to nothing, and Bi's in Bi₂Se₃ by over half.", "The line was fitted to shifts from −1.47 to +2.45 mm/s, so one outside that range may be further off."], "values": {"sites": {"Au": {"isomer_shift_mm_per_s": null, "quadrupole_splitting_mm_per_s": 0.81, "Vzz_1e21_V_per_m2": 7.06, "asymmetry": 0.69, "Vzz_axis": "along b"}}}, "structure": {"cell": {"a": 4.292, "b": 3.77, "c": 5.617, "beta": 103.13}, "sites": [["Au", "2e", 0.1748, 0.25, 0.2002], ["Sn", "2e", 0.3073, 0.25, 0.7134]], "relaxed_in": "r²SCAN", "starting_structure": "a calculated one from the Alexandria database"}, "ground_state": {"method": "r²SCAN", "program": "dft", "energy_above_hull_meV_per_atom": 34, "magnetic_order": "none"}, "notes_on_the_results": {"notes": ["The parameters are for atoms at rest. Velocities are for the γ ray of 77.3 keV. The splitting has the sign of eQVzz, for the ground level's tabulated quadrupole moment Q of +547 mb (Stone, IAEA, INDC(NDS)-0833, 2021).", "At Au the isomer shift comes out as +3.64 mm/s.", "By Löwdin's projections in the DFT code, Au's d orbitals hold 9.63 electrons, and dxy + dx²−y² − (dxz + dyz)/2 − dz² is −0.02, with z along the axis of Vzz. These counts move charge from anions to cations, so they compare only between sites with like neighbours, and to about 0.03 electron. A positive imbalance makes Vzz more positive, but uneven p orbitals, which aren't counted, often outweigh it.", "The isomer shift is against a source in Pt, from the density at the nucleus by a straight line that is fitted to the measured shifts of 12 sites. It misses those by nearly a fifth of their range, so the shift isn't given as a value.", "The remaining notes are on the crystal's structure and ground state.", "The crystal lies 34 meV per atom above another structure of this formula, a measured one (COD 1510301) in space group P6_3/mmc."]}, "run_times": {"this_property": ["r²SCAN single point with electric field gradients (4 atoms, 11,220 k-points): 94 s on 16 vCPUs (Intel Xeon).", "r²SCAN single point with electric field gradients on a coarser k-mesh as a check (4 atoms, 4,480 k-points): 2.4 min on 4 vCPUs (Intel Xeon).", "r²SCAN single point (4 atoms, 2,304 k-points): 13 s on 16 vCPUs (AMD EPYC).", "Together these used 38 vCPU-minutes."]}}